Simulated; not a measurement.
{"subject": "Diffusion of Ni along the Σ11 (113)[1-10] symmetric tilt boundary of Mo (bcc)", "series": ["Solutes and the host's own atoms diffusing along the Σ11 (113)[1-10] symmetric tilt boundary of Mo (bcc), in which the moving element changes", "Diffusion of Ni along grain boundaries of Mo (bcc), in which the boundary changes", "Diffusion of Ni along the Σ11 (113)[1-10] symmetric tilt boundary of metals, in which the host changes"], "method": "Plane-wave PAW r²SCAN, at a cutoff of 480 eV, with no spin–orbit coupling, zero-point energy, tunnelling or entropy. The periodic cell has 168 sites and one defect, 10.0 Å from its images. Its size is fixed, as are the atoms at its second boundary, 13.6 Å away. The perfect crystal's cell has 128 sites, and meshes that are about as dense. A learned potential proposed the defect's forms and the hops between them, some of several atoms at once, within about 4.5 Å of the boundary. An optimiser of ours then relaxed on r²SCAN's forces the forms that might be lowest, and the forms and saddles of the lowest routes, aiming at 0.03 eV/Å, on 4 k-points and with a Gaussian smearing of 0.25 eV. It passed by those of the host's hops that the potential, corrected by the case's DFT results, put about 0.3 eV or more under their route's top. For some lesser hop it found only a path that stays under the route's top, and no saddle. Hops in which atoms pass from site to site in a ring round the cell were left out. Each relaxed hop was traced from end to end, in steps that move no atom by more than about 1 Å, so a short one may have no points but its ends and its top. No frequencies were calculated. Each energy is a single point on 22 k-points, with a search for lower electronic states, extrapolated from a smearing of 0.15 eV. There the program solves a few k-points and interpolates to the rest, and the search's trials take a coarser mesh. The other methods are such single points on r²SCAN's deciding structures, on 22 k-points, scaled to their own volume of Mo: PBEsol (360 eV, lengths × 0.9932) and RPBE (360 eV, lengths × 1.008). Lengths, charges and moments are r²SCAN's. A route is a chain of hops that carries Ni on without end, at least partly along the named direction, and its migration barrier is its highest point over that defect's lowest form. A guest and its vacancy or extra atom travel together, within about half the cell's width, so routes on which they part are left out. Each activation energy counts from the lowest state in its own cell, so where the boundary binds the mover it can have a higher one than the crystal and still carry more. An activation energy adds the cost of forming that defect from the lowest state of Ni in the same cell, with the host's atoms taken from or given to the perfect crystal.", "known_errors": "In random cases without a gap, a second search, twice as hard and on another potential, changed the easiest direction's value by 0.03 eV on average (2% of the mean value), and by over 0.1 eV in 4 of 32, and the other direction's by 0.02 eV on average (1% of the mean value), and by over 0.1 eV in 3 of 32. In tests, mostly of metals' grain boundaries, a new search in a cell of about twice the area changed the easiest direction's value by 0.15 eV on average (8% of the mean value), and by over 0.1 eV in 7 of 12, and the other direction's by 0.13 eV on average (6% of the mean value), and by over 0.1 eV in 3 of 11. One ordered boundary or interface at 0 K isn't a real one, which is more disordered and has many routes.", "lab_check": "This sort missed its lab check, of activation energies in metals. Differences between guests in one metal were off by 0.41 eV, or 148% of their measured size. Differences between metals' self-diffusion were off by 0.50 eV, or 54% of their measured size. Most guests' measurements are of the triple product, which includes segregation, and were compared with the route's top over the guest in the perfect crystal. The median of three of our higher-energy boundaries stood for a polycrystal. Each was taken in its easiest direction, though a real polycrystal needs the harder ones too.", "clean_boundary": {"method": "r²SCAN", "crystal": "bcc", "sigma": 11, "disorientation_deg": 50.48, "energy_J_m2": 2.032, "excess_volume_A": 0.28, "work_of_separation_J_m2": 4.6, "roomiest_hole_radius_A": 2.22, "roomiest_hole_radius_in_the_bulk_A": 1.76, "repeat_in_coincidence_cells": 1, "found_by": "A search of 5,109 trials on interatomic potentials, ranked by the learned PET-MAD, varied the grains' slide, the boundary's number of atoms and its repeat, at the crystal's composition. r²SCAN relaxed the lowest candidates, and this is the lowest of those that ended soundly, or the simplest that ties with it."}, "in_the_perfect_crystal": [{"defect": "Ni on a site", "searched": {"PET-MAD": {"starts": 5, "forms": 1}, "r²SCAN": {"forms": 1}}, "forms": [{"form": "A", "Ni": {"neighbours_A": {"Mo": [2.73, 2.73, 2.73, 2.74, 2.74, 2.74, 2.74, 2.74, 3.09, 3.09, 3.1, 3.1, 3.1, 3.1]}, "next_atom_beyond_those_A": 4.44, "Voronoi_volume_A3": 15.5, "from_the_nearest_Mo_site_A": 0.01, "Bader_charge_e": -0.45, "moment_muB": -0.0}, "over_the_lowest_form_eV": {"r²SCAN": 0.0}}], "lowest_form_over_the_lowest_state_of_Ni_here_eV": {"r²SCAN": 0.0, "PBEsol": 0.0, "RPBE": 0.0}}, {"defect": "Ni in place of Mo, with one Mo vacancy", "searched": {"PET-MAD": {"starts": 25, "forms": 6, "paths": 13}, "r²SCAN": {"forms": 5, "paths": 2}}, "forms": [{"form": "A", "Ni": {"neighbours_A": {"Mo": [2.71, 2.71, 2.72, 2.72, 2.73, 2.73, 2.73, 3.08, 3.08, 3.08, 3.1, 3.1, 3.1]}, "next_atom_beyond_those_A": 4.43, "Voronoi_volume_A3": 16.8, "from_the_nearest_Mo_site_A": 0.01, "Bader_charge_e": -0.47, "moment_muB": -0.0}, "emptiest_Mo_site_before_it_was_emptied": {"neighbours_A": {"Mo": [2.73, 2.73, 2.73, 2.73, 2.73, 2.73, 2.73, 2.73, 3.15, 3.15, 3.15, 3.15, 3.15, 3.15]}, "next_atom_beyond_those_A": 4.46, "Voronoi_volume_A3": 15.6}, "nearest_atom_to_that_site_now_A": 2.66, "Ni_to_that_A": 2.73, "over_the_lowest_form_eV": {"r²SCAN": 0.0}}, {"form": "B", "Ni": {"neighbours_A": {"Mo": [2.7, 2.71, 2.71, 2.71, 2.74, 2.74, 2.74, 2.74, 3.08, 3.09, 3.09, 3.09, 3.12]}, "next_atom_beyond_those_A": 4.41, "Voronoi_volume_A3": 15.7, "from_the_nearest_Mo_site_A": 0.01, "Bader_charge_e": -0.54, "moment_muB": -0.0}, "emptiest_Mo_site_before_it_was_emptied": {"neighbours_A": {"Mo": [2.73, 2.73, 2.73, 2.73, 2.73, 2.73, 2.73, 2.73, 3.15, 3.15, 3.15, 3.15, 3.15, 3.15]}, "next_atom_beyond_those_A": 4.46, "Voronoi_volume_A3": 15.6}, "nearest_atom_to_that_site_now_A": 2.7, "Ni_to_that_A": 3.14, "over_the_lowest_form_eV": {"r²SCAN": 0.31}}], "lowest_form_over_the_lowest_state_of_Ni_here_eV": {"r²SCAN": 2.83, "PBEsol": 2.77, "RPBE": 2.55}, "main_hops": [{"hop": 1, "between_forms": ["A", "A"], "atoms_that_move_A": [["Ni", 2.74]], "Ni_at_the_top": {"neighbours_A": {"Mo": [2.62, 2.62, 2.62, 2.62, 2.62, 2.62]}, "next_atom_beyond_those_A": 3.37, "Voronoi_volume_A3": 18.7, "Bader_charge_e": -0.35, "moment_muB": 0.17}, "top_over_its_two_ends_eV": {"r²SCAN": [0.74, 0.74]}, "top_over_the_lowest_form_eV": {"r²SCAN": 0.74}}, {"hop": 2, "between_forms": ["A", "B"], "atoms_that_move_A": [["Mo", 2.63]], "Mo_at_the_top": {"neighbours_A": {"Mo": [2.58, 2.59, 2.73, 2.73, 2.75], "Ni": [2.61]}, "next_atom_beyond_those_A": 3.11, "Voronoi_volume_A3": 19.0, "Bader_charge_e": 0.18, "moment_muB": 0.0}, "top_over_its_two_ends_eV": {"r²SCAN": [1.22, 0.91]}, "top_over_the_lowest_form_eV": {"r²SCAN": 1.22}}], "lowest_route_in_any_direction": {"hops_in_a_repeat": 5, "repeat_A": 2.74, "highest_hop": 2, "migration_barrier_eV": {"r²SCAN": 1.22, "PBEsol": 1.09, "RPBE": 1.08}}}, {"defect": "Ni as an interstitial, or on a site beside an interstitial Mo atom", "searched": {"PET-MAD": {"starts": 62, "forms": 6, "paths": 277}, "r²SCAN": {"forms": 1, "paths": 1, "further_tops_looked_at": 6}}, "forms": [{"form": "A", "Ni": {"neighbours_A": {"Mo": [2.18, 2.18, 2.18, 2.18]}, "next_atom_beyond_those_A": 2.81, "Voronoi_volume_A3": 12.2, "from_the_nearest_Mo_site_A": 1.75, "Bader_charge_e": -0.78, "moment_muB": 0.0}, "over_the_lowest_form_eV": {"r²SCAN": 0.0}}], "lowest_form_over_the_lowest_state_of_Ni_here_eV": {"r²SCAN": 4.49, "PBEsol": 4.59, "RPBE": 4.41}, "main_hops": [{"hop": 1, "between_forms": ["A", "A"], "atoms_that_move_A": [["Ni", 2.21]], "Ni_at_the_top": {"neighbours_A": {"Mo": [2.11, 2.17, 2.19, 2.45, 2.48]}, "next_atom_beyond_those_A": 3.02, "Voronoi_volume_A3": 12.6, "Bader_charge_e": -0.74, "moment_muB": 0.0}, "top_over_its_two_ends_eV": {"r²SCAN": [0.07, 0.07]}, "top_over_the_lowest_form_eV": {"r²SCAN": 0.07}}], "lowest_route_in_any_direction": {"hops_in_a_repeat": 2, "repeat_A": 3.15, "highest_hop": 1, "migration_barrier_eV": {"r²SCAN": 0.07, "PBEsol": 0.06, "RPBE": 0.05}}}], "at_the_boundary": [{"defect": "Ni on a site", "searched": {"PET-MAD": {"starts": 34, "forms": 18}, "r²SCAN": {"forms": 1}}, "forms": [{"form": "A", "Ni": {"height_A": 0.15, "neighbours_A": {"Mo": [2.43, 2.49, 2.62, 2.62, 2.64, 2.64, 2.65, 2.83, 2.84, 2.96, 2.96]}, "next_atom_beyond_those_A": 4.14, "Voronoi_volume_A3": 13.9, "from_the_nearest_Mo_site_A": 0.18, "Bader_charge_e": -0.75, "moment_muB": 0.0}, "over_the_lowest_form_eV": {"r²SCAN": 0.0}}], "lowest_form_over_the_lowest_state_of_Ni_here_eV": {"r²SCAN": 0.0, "PBEsol": 0.0, "RPBE": 0.0}}, {"defect": "Ni in place of Mo, with one Mo vacancy", "searched": {"PET-MAD": {"starts": 292, "forms": 330, "paths": 606}, "r²SCAN": {"forms": 27, "paths": 16, "further_tops_looked_at": 14}}, "forms": [{"form": "A", "Ni": {"height_A": 0.15, "neighbours_A": {"Mo": [2.4, 2.49, 2.6, 2.63, 2.63, 2.63, 2.66, 2.8, 2.83, 2.99, 3.0]}, "next_atom_beyond_those_A": 4.06, "Voronoi_volume_A3": 13.9, "from_the_nearest_Mo_site_A": 0.19, "Bader_charge_e": -0.74, "moment_muB": 0.0}, "emptiest_Mo_site_before_it_was_emptied": {"height_A": 0.16, "neighbours_A": {"Mo": [2.47, 2.52, 2.69, 2.69, 2.69, 2.69, 2.78, 2.97, 2.98, 2.98, 2.98]}, "next_atom_beyond_those_A": 4.09, "Voronoi_volume_A3": 15.1}, "nearest_atom_to_that_site_now_A": 1.9, "Ni_to_that_A": 4.46, "over_the_lowest_form_eV": {"r²SCAN": 0.0}}, {"form": "B", "Ni": {"height_A": 1.52, "neighbours_A": {"Mo": [2.43, 2.49, 2.56, 2.66, 2.69, 2.71, 2.85, 2.91, 2.96]}, "next_atom_beyond_those_A": 3.18, "Voronoi_volume_A3": 15.3, "from_the_nearest_Mo_site_A": 0.08, "Bader_charge_e": -0.63, "moment_muB": 0.0}, "emptiest_Mo_site_before_it_was_emptied": {"height_A": 0.16, "neighbours_A": {"Mo": [2.47, 2.52, 2.69, 2.69, 2.69, 2.69, 2.78, 2.97, 2.98, 2.98, 2.98]}, "next_atom_beyond_those_A": 4.09, "Voronoi_volume_A3": 15.1}, "nearest_atom_to_that_site_now_A": 2.03, "Ni_to_that_A": 2.69, "over_the_lowest_form_eV": {"r²SCAN": 0.34}}, {"form": "C", "Ni": {"height_A": 0.19, "neighbours_A": {"Mo": [2.42, 2.43, 2.5, 2.58, 2.63, 2.65, 2.74, 2.81, 2.93, 2.95]}, "next_atom_beyond_those_A": 4.06, "Voronoi_volume_A3": 14.4, "from_the_nearest_Mo_site_A": 0.21, "Bader_charge_e": -0.78, "moment_muB": 0.0}, "emptiest_Mo_site_before_it_was_emptied": {"height_A": 1.46, "neighbours_A": {"Mo": [2.58, 2.58, 2.67, 2.67, 2.69, 2.69, 2.72, 2.91, 3.02, 3.16, 3.16, 3.27, 3.27]}, "next_atom_beyond_those_A": 3.91, "Voronoi_volume_A3": 15.4}, "nearest_atom_to_that_site_now_A": 2.28, "Ni_to_that_A": 2.65, "over_the_lowest_form_eV": {"r²SCAN": 0.35}}, {"form": "D", "Ni": {"height_A": 2.42, "neighbours_A": {"Mo": [2.43, 2.5, 2.56, 2.61, 2.7, 2.82, 2.86, 2.97, 3.01]}, "next_atom_beyond_those_A": 3.1, "Voronoi_volume_A3": 15.6, "from_the_nearest_Mo_site_A": 0.21, "Bader_charge_e": -0.66, "moment_muB": 0.0}, "emptiest_Mo_site_before_it_was_emptied": {"height_A": 1.46, "neighbours_A": {"Mo": [2.58, 2.58, 2.67, 2.67, 2.69, 2.69, 2.72, 2.91, 3.02, 3.16, 3.16, 3.27, 3.27]}, "next_atom_beyond_those_A": 3.91, "Voronoi_volume_A3": 15.4}, "nearest_atom_to_that_site_now_A": 2.36, "Ni_to_that_A": 3.31, "over_the_lowest_form_eV": {"r²SCAN": 1.02}}, {"form": "E", "Ni": {"height_A": 0.16, "neighbours_A": {"Mo": [2.4, 2.47, 2.52, 2.52, 2.61, 2.62, 2.7, 2.82, 2.9, 2.91]}, "next_atom_beyond_those_A": 4.1, "Voronoi_volume_A3": 13.8, "from_the_nearest_Mo_site_A": 0.15, "Bader_charge_e": -0.83, "moment_muB": 0.0}, "emptiest_Mo_site_before_it_was_emptied": {"height_A": 2.75, "neighbours_A": {"Mo": [2.66, 2.67, 2.67, 2.7, 2.71, 2.71, 2.84, 2.87, 2.97, 3.09, 3.18, 3.18, 3.19, 3.19]}, "next_atom_beyond_those_A": 4.39, "Voronoi_volume_A3": 15.5}, "nearest_atom_to_that_site_now_A": 2.39, "Ni_to_that_A": 2.91, "over_the_lowest_form_eV": {"r²SCAN": 1.52}}], "lowest_form_over_the_lowest_state_of_Ni_here_eV": {"r²SCAN": 1.24, "PBEsol": 1.22, "RPBE": 1.18}, "main_hops": [{"hop": 1, "between_forms": ["C", "B"], "atoms_that_move_A": [["Ni", 2.64]], "Ni_at_the_top": {"height_A": 0.8, "neighbours_A": {"Mo": [2.31, 2.42, 2.42]}, "next_atom_beyond_those_A": 2.68, "Voronoi_volume_A3": 16.3, "Bader_charge_e": -0.57, "moment_muB": 0.0}, "top_over_its_two_ends_eV": {"r²SCAN": [1.07, 1.09]}, "top_over_the_lowest_form_eV": {"r²SCAN": 1.43}}, {"hop": 2, "between_forms": ["C", "E"], "atoms_that_move_A": [["Mo", 2.28]], "Mo_at_the_top": {"height_A": 2.09, "neighbours_A": {"Ni": [2.49], "Mo": [2.66, 2.67, 2.68, 2.71, 2.71]}, "next_atom_beyond_those_A": 3.08, "Voronoi_volume_A3": 18.0, "Bader_charge_e": 0.14, "moment_muB": 0.0}, "top_over_its_two_ends_eV": {"r²SCAN": [1.29, 0.13]}, "top_over_the_lowest_form_eV": {"r²SCAN": 1.65}}, {"hop": 3, "between_forms": ["one that isn't listed", "one that isn't listed"], "atoms_that_move_A": [["Mo", 2.36]], "Mo_at_the_top": {"height_A": 0.83, "neighbours_A": {"Mo": [2.36, 2.47, 2.56, 2.71, 2.79, 2.92]}, "next_atom_beyond_those_A": 3.02, "Voronoi_volume_A3": 17.3, "Bader_charge_e": -0.1, "moment_muB": -0.0}, "top_over_the_lowest_form_eV": {"r²SCAN": 2.42}}, {"hop": 4, "between_forms": ["one that isn't listed", "one that isn't listed"], "atoms_that_move_A": [["Mo", 2.37], ["Mo", 1.91]], "Mo_at_the_top": {"height_A": 1.5, "neighbours_A": {"Mo": [2.44, 2.8, 2.89, 2.92, 2.97, 3.02, 3.04, 3.07]}, "next_atom_beyond_those_A": 3.36, "Voronoi_volume_A3": 20.7, "Bader_charge_e": 0.11, "moment_muB": -0.0}, "top_over_the_lowest_form_eV": {"r²SCAN": 2.42}}, {"hop": 5, "between_forms": ["one that isn't listed", "one that isn't listed"], "atoms_that_move_A": [["Mo", 2.45], ["Ni", 0.87]], "Ni_at_the_top": {"height_A": 1.62, "neighbours_A": {"Mo": [2.41, 2.58, 2.58, 2.63, 2.63, 2.66, 2.8, 2.84, 2.89, 2.94, 2.94]}, "next_atom_beyond_those_A": 3.54, "Voronoi_volume_A3": 14.3, "Bader_charge_e": -0.6, "moment_muB": 0.0}, "top_over_the_lowest_form_eV": {"r²SCAN": 2.42}}, {"hop": 6, "between_forms": ["D", "B"], "atoms_that_move_A": [["Ni", 3.3], ["Mo", 1.84]], "Ni_at_the_top": {"height_A": 1.7, "neighbours_A": {"Mo": [2.3, 2.32, 2.36, 2.61]}, "next_atom_beyond_those_A": 3.01, "Voronoi_volume_A3": 17.1, "Bader_charge_e": -0.62, "moment_muB": 0.0}, "top_over_its_two_ends_eV": {"r²SCAN": [1.43, 2.11]}, "top_over_the_lowest_form_eV": {"r²SCAN": 2.45}}], "lowest_route_along_[1-10]": {"hops_in_a_repeat": 8, "repeat_A": {"[1-10]": 4.46, "[33-2]": 0.0}, "highest_hop": 2, "migration_barrier_eV": {"r²SCAN": 1.65, "PBEsol": 1.56, "RPBE": 1.46}}, "lowest_route_along_[33-2]": {"hops_in_a_repeat": 25, "repeat_A": {"[1-10]": 2.23, "[33-2]": 7.39}, "highest_hop": 6, "migration_barrier_eV": {"r²SCAN": 2.45, "PBEsol": 2.48, "RPBE": 2.19}}}, {"defect": "Ni as an interstitial, or on a site beside an interstitial Mo atom", "searched": {"PET-MAD": {"starts": 242, "forms": 85, "paths": 611}, "r²SCAN": {"forms": 10, "paths": 5, "further_tops_looked_at": 17}}, "forms": [{"form": "A", "Ni": {"height_A": 0.18, "neighbours_A": {"Mo": [2.28, 2.44, 2.45, 2.49, 2.54, 2.56, 2.79, 3.01]}, "next_atom_beyond_those_A": 3.37, "Voronoi_volume_A3": 14.3, "from_the_nearest_Mo_site_A": 1.48, "Bader_charge_e": -0.71, "moment_muB": 0.0}, "host_atoms_well_off_their_sites": 1, "over_the_lowest_form_eV": {"r²SCAN": 0.0}}, {"form": "B", "Ni": {"height_A": 0.18, "neighbours_A": {"Mo": [2.28, 2.44, 2.45, 2.49, 2.54, 2.56, 2.79, 3.01]}, "next_atom_beyond_those_A": 3.37, "Voronoi_volume_A3": 14.3, "from_the_nearest_Mo_site_A": 1.48, "Bader_charge_e": -0.71, "moment_muB": 0.0}, "host_atoms_well_off_their_sites": 1, "over_the_lowest_form_eV": {"r²SCAN": 0.0}}, {"form": "C", "Ni": {"height_A": 1.07, "neighbours_A": {"Mo": [2.21, 2.38, 2.54, 2.54, 2.57, 2.65]}, "next_atom_beyond_those_A": 3.0, "Voronoi_volume_A3": 14.2, "from_the_nearest_Mo_site_A": 1.51, "Bader_charge_e": -0.68, "moment_muB": -0.0}, "over_the_lowest_form_eV": {"r²SCAN": 0.27}}, {"form": "D", "Ni": {"height_A": 1.45, "neighbours_A": {"Mo": [2.21, 2.35, 2.54, 2.55, 2.61, 2.65]}, "next_atom_beyond_those_A": 3.01, "Voronoi_volume_A3": 14.2, "from_the_nearest_Mo_site_A": 1.05, "Bader_charge_e": -0.69, "moment_muB": 0.0}, "Mo_atom_farthest_off_a_site": {"height_A": 0.75, "neighbours_A": {"Ni": [2.21], "Mo": [2.51, 2.66, 2.66, 2.71, 2.8]}, "next_atom_beyond_those_A": 3.03, "Voronoi_volume_A3": 15.6, "from_the_nearest_Mo_site_A": 1.16}, "Ni_to_that_A": 2.21, "host_atoms_well_off_their_sites": 1, "over_the_lowest_form_eV": {"r²SCAN": 0.31}}, {"form": "E", "Ni": {"height_A": 1.73, "neighbours_A": {"Mo": [2.28, 2.36, 2.41]}, "next_atom_beyond_those_A": 2.67, "Voronoi_volume_A3": 14.1, "from_the_nearest_Mo_site_A": 0.71, "Bader_charge_e": -0.72, "moment_muB": 0.0}, "Mo_atom_farthest_off_a_site": {"height_A": 0.24, "neighbours_A": {"Ni": [2.28], "Mo": [2.44, 2.47, 2.6, 2.61, 2.75, 2.92, 2.99, 2.99]}, "next_atom_beyond_those_A": 3.3, "Voronoi_volume_A3": 14.6, "from_the_nearest_Mo_site_A": 1.58}, "Ni_to_that_A": 2.28, "host_atoms_well_off_their_sites": 1, "over_the_lowest_form_eV": {"r²SCAN": 1.2}}], "lowest_form_over_the_lowest_state_of_Ni_here_eV": {"r²SCAN": 0.38, "PBEsol": 0.33, "RPBE": 0.3}, "main_hops": [{"hop": 1, "between_forms": ["B", "D"], "atoms_that_move_A": [["Ni", 1.97], ["Mo", 1.26]], "Ni_at_the_top": {"height_A": 0.98, "neighbours_A": {"Mo": [2.21, 2.36, 2.47, 2.56, 2.71, 2.72]}, "next_atom_beyond_those_A": 3.0, "Voronoi_volume_A3": 14.8, "Bader_charge_e": -0.61, "moment_muB": 0.0}, "top_over_its_two_ends_eV": {"r²SCAN": [1.05, 0.74]}, "top_over_the_lowest_form_eV": {"r²SCAN": 1.05}}, {"hop": 2, "between_forms": ["E", "C"], "atoms_that_move_A": [["Ni", 3.57], ["Mo", 1.52]], "Ni_at_the_top": {"height_A": 1.02, "neighbours_A": {"Mo": [2.23, 2.27, 2.28]}, "next_atom_beyond_those_A": 2.53, "Voronoi_volume_A3": 14.7, "Bader_charge_e": -0.71, "moment_muB": 0.0}, "top_over_its_two_ends_eV": {"r²SCAN": [1.83, 2.76]}, "top_over_the_lowest_form_eV": {"r²SCAN": 3.03}}], "lowest_route_along_[1-10]": {"hops_in_a_repeat": 3, "repeat_A": {"[1-10]": 4.46, "[33-2]": 0.0}, "highest_hop": 1, "migration_barrier_eV": {"r²SCAN": 1.05, "PBEsol": 1.07, "RPBE": 1.03}}, "lowest_route_along_[33-2]": {"hops_in_a_repeat": 6, "repeat_A": {"[1-10]": 2.23, "[33-2]": 7.39}, "highest_hop": 2, "migration_barrier_eV": {"r²SCAN": 3.03, "PBEsol": 3.08, "RPBE": 2.88}}}], "result": {"in the perfect crystal": {"carried_in_r²SCAN_by": "Ni in place of Mo, with one Mo vacancy", "activation_energy_eV": {"r²SCAN": 4.04, "PBEsol": 3.86, "RPBE": 3.63}}, "along [1-10]": {"carried_in_r²SCAN_by": "Ni as an interstitial, or on a site beside an interstitial Mo atom", "activation_energy_eV": {"r²SCAN": 1.43, "PBEsol": 1.4, "RPBE": 1.33}}, "along [33-2]": {"carried_in_r²SCAN_by": "Ni as an interstitial, or on a site beside an interstitial Mo atom", "activation_energy_eV": {"r²SCAN": 3.41, "PBEsol": 3.42, "RPBE": 3.18}}, "segregation_energy_eV_negative_if_bound": {"r²SCAN": -1.53, "PBEsol": -1.39, "RPBE": -1.29}, "easiest_top_over_the_lowest_state_in_the_perfect_crystal_eV": {"r²SCAN": -0.1, "PBEsol": 0.0, "RPBE": 0.04}, "easiest_direction_less_the_perfect_crystal_eV": {"r²SCAN": -2.62, "PBEsol": -2.47, "RPBE": -2.3}, "agreement": "The methods agree on the sign. In r²SCAN, PBEsol and RPBE the activation energy is lower along the boundary. They span 0.32 eV, or 12% of the largest.", "with_the_segregation_energy_counted": {"about": "That difference plus the segregation energy is the change in the activation energy of the flux of Ni, while it's dilute and in equilibrium with the perfect crystal. A strongly bound one soon fills its sites, and then gains less.", "easiest_direction_less_the_perfect_crystal_eV": {"r²SCAN": -4.15, "PBEsol": -3.86, "RPBE": -3.59}, "agreement": "The methods agree on the sign. In r²SCAN, PBEsol and RPBE that flux has a lower activation energy along the boundary. They span 0.56 eV, or 13% of the largest."}, "log10_rates": {"about": "The common logarithm of (kT/h) exp(−E/kT), per second, with that activation energy as E. The prefactor is assumed, and entropies and correlation are left out, so it may be off by a few powers of ten.", "at_100_C": {"easiest direction": {"r²SCAN": -6.4, "PBEsol": -6.0, "RPBE": -5.1, "spread": 1.3}, "perfect crystal": {"r²SCAN": -41.7, "PBEsol": -39.2, "RPBE": -36.1, "spread": 5.6}}, "at_400_C": {"easiest direction": {"r²SCAN": 2.4, "PBEsol": 2.7, "RPBE": 3.2, "spread": 0.8}, "perfect crystal": {"r²SCAN": -17.1, "PBEsol": -15.8, "RPBE": -14.0, "spread": 3.1}}}}, "structures": {"of": "Ni as an interstitial, or on a site beside an interstitial Mo atom, at the boundary, relaxed in r²SCAN", "cell_A": [[6.6838, 7.3892, 0.0], [-6.6838, 7.3892, 0.0], [0.0, 0.0, 27.1508]], "boundary_at_z_A": 13.58, "symbols": "Mo Mo Mo Mo Mo Mo Mo Mo Mo Mo Mo Mo Mo Mo Mo Mo Mo Mo Mo Mo Mo Mo Mo Mo Mo Mo Mo Mo Mo Mo Mo Mo Mo Mo Mo Mo Mo Mo Mo Mo Mo Mo Mo Mo Mo Mo Mo Mo Mo Mo Mo Mo Mo Mo Mo Mo Mo Mo Mo Mo Mo Mo Mo Mo Mo Mo Mo Mo Mo Mo Mo Mo Mo Mo Mo Mo Mo Mo Mo Mo Mo Mo Mo Mo Mo Mo Mo Mo Mo Mo Mo Mo Mo Mo Mo Mo Mo Mo Mo Mo Mo Mo Mo Mo Mo Mo Mo Mo Mo Mo Mo Mo Mo Mo Mo Mo Mo Mo Mo Mo Mo Mo Mo Mo Mo Mo Mo Mo Mo Mo Mo Mo Mo Mo Mo Mo Mo Mo Mo Mo Mo Mo Mo Mo Mo Mo Mo Mo Mo Mo Mo Mo Mo Mo Mo Mo Mo Mo Mo Mo Mo Mo Mo Mo Mo Mo Mo Mo Ni", "lowest_form_A": [[-1.11, 7.18, 0.16], [-1.11, 4.39, 0.2], [3.34, 1.75, 0.41], [1.11, 6.43, 1.46], [1.11, 3.72, 1.67], [1.11, 1.04, 25.18], [1.11, 3.63, 25.9], [1.11, 6.36, 26.04], [-3.34, 14.56, 0.16], [-3.34, 11.78, 0.2], [1.11, 9.14, 0.41], [-1.11, 13.82, 1.46], [-1.11, 11.11, 1.67], [-1.11, 8.43, 25.18], [-1.11, 11.02, 25.9], [-1.11, 13.75, 26.04], [1.11, 14.56, 0.16], [1.11, 11.78, 0.2], [5.57, 9.14, 0.41], [3.34, 13.82, 1.46], [3.34, 11.11, 1.67], [3.34, 8.43, 25.18], [3.34, 11.02, 25.9], [3.34, 13.75, 26.04], [1.12, 1.13, 2.28], [-1.12, 5.72, 2.75], [3.34, 3.07, 3.08], [3.34, 0.4, 3.65], [1.11, 5.04, 4.14], [1.11, 2.4, 4.56], [-1.11, 7.09, 5.06], [-1.12, 4.4, 5.54], [3.34, 1.74, 5.98], [1.11, 6.43, 6.47], [1.12, 3.74, 6.95], [1.12, 1.05, 7.43], [-1.11, 5.74, 7.92], [3.34, 3.07, 8.38], [3.34, 0.39, 8.83], [1.11, 5.06, 9.34], [1.11, 2.42, 9.77], [-1.11, 7.07, 10.24], [-1.12, 4.39, 10.85], [3.35, 1.74, 11.18], [1.09, 6.37, 11.56], [1.06, 3.68, 12.21], [1.13, 1.02, 12.44], [3.33, 0.18, 13.75], [3.32, 2.95, 13.76], [-1.1, 5.6, 13.8], [1.14, 0.99, 15.06], [1.06, 3.65, 15.31], [1.08, 6.34, 15.95], [3.34, 1.7, 16.34], [-1.12, 4.35, 16.67], [-1.11, 7.02, 17.26], [1.11, 2.37, 17.74], [1.11, 5.0, 18.18], [3.34, 0.33, 18.68], [3.34, 3.01, 19.13], [-1.12, 5.67, 19.59], [1.12, 0.98, 20.08], [1.11, 3.67, 20.56], [1.11, 6.35, 21.04], [3.34, 1.66, 21.53], [-1.12, 4.32, 21.98], [-1.11, 7.0, 22.44], [1.11, 2.33, 22.94], [1.11, 4.95, 23.39], [3.34, 0.32, 23.84], [3.34, 2.98, 24.48], [-1.11, 5.63, 24.77], [-1.11, 8.52, 2.28], [-3.34, 13.1, 2.75], [1.11, 10.46, 3.08], [1.11, 7.79, 3.65], [-1.11, 12.43, 4.14], [-1.11, 9.79, 4.56], [-3.34, 14.48, 5.06], [-3.34, 11.79, 5.54], [1.11, 9.12, 5.98], [-1.11, 13.82, 6.47], [-1.11, 11.12, 6.96], [-1.12, 8.44, 7.43], [-3.34, 13.13, 7.91], [1.12, 10.46, 8.37], [1.12, 7.78, 8.82], [-1.11, 12.44, 9.34], [-1.11, 9.8, 9.78], [-3.34, 14.45, 10.24], [-3.34, 11.79, 10.86], [1.12, 9.13, 11.16], [-1.06, 13.76, 11.58], [-1.09, 11.1, 12.23], [-1.12, 8.4, 12.47], [1.11, 7.71, 13.75], [1.12, 10.4, 13.76], [-2.5, 12.94, 13.75], [-1.12, 8.38, 15.04], [-1.09, 11.07, 15.28], [-1.06, 13.72, 15.93], [1.12, 9.09, 16.36], [-3.34, 11.74, 16.66], [-3.34, 14.4, 17.27], [-1.11, 9.75, 17.74], [-1.11, 12.39, 18.18], [1.12, 7.72, 18.7], [1.12, 10.4, 19.15], [-3.34, 13.06, 19.6], [-1.12, 8.37, 20.08], [-1.11, 11.06, 20.56], [-1.12, 13.74, 21.04], [1.11, 9.05, 21.53], [-3.34, 11.71, 21.98], [-3.34, 14.39, 22.44], [-1.11, 9.72, 22.94], [-1.11, 12.34, 23.39], [1.11, 7.71, 23.84], [1.11, 10.37, 24.48], [-3.34, 13.02, 24.77], [3.34, 8.52, 2.28], [1.11, 13.11, 2.75], [5.57, 10.46, 3.08], [5.57, 7.79, 3.65], [3.34, 12.43, 4.14], [3.34, 9.79, 4.56], [1.12, 14.48, 5.06], [1.11, 11.79, 5.54], [5.57, 9.12, 5.98], [3.34, 13.81, 6.47], [3.34, 11.12, 6.95], [3.34, 8.44, 7.43], [1.12, 13.12, 7.91], [5.57, 10.46, 8.36], [5.57, 7.78, 8.82], [3.34, 12.45, 9.34], [3.34, 9.82, 9.78], [1.11, 14.46, 10.23], [1.13, 11.79, 10.85], [5.55, 9.13, 11.15], [3.35, 13.73, 11.58], [3.34, 11.15, 12.29], [3.35, 8.41, 12.45], [5.6, 7.74, 13.75], [5.55, 10.42, 13.76], [0.96, 13.0, 13.78], [3.34, 8.38, 15.06], [3.33, 11.11, 15.23], [3.35, 13.69, 15.91], [5.55, 9.09, 16.36], [1.13, 11.74, 16.67], [1.11, 14.41, 17.27], [3.34, 9.76, 17.74], [3.34, 12.4, 18.16], [5.57, 7.72, 18.7], [5.57, 10.4, 19.15], [1.12, 13.06, 19.6], [3.34, 8.37, 20.08], [3.34, 11.06, 20.56], [3.34, 13.74, 21.04], [5.57, 9.05, 21.53], [1.11, 11.71, 21.98], [1.12, 14.39, 22.44], [3.34, 9.72, 22.95], [3.34, 12.34, 23.39], [5.57, 7.71, 23.84], [5.57, 10.37, 24.48], [1.11, 13.02, 24.77], [1.91, 5.35, 13.76]], "top_of_the_easiest_route_A": [[-1.11, 7.18, 0.16], [-1.11, 4.39, 0.2], [3.34, 1.75, 0.41], [1.11, 6.43, 1.46], [1.11, 3.72, 1.67], [1.11, 1.04, 25.18], [1.11, 3.63, 25.9], [1.11, 6.36, 26.04], [-3.34, 14.56, 0.16], [-3.34, 11.78, 0.2], [1.11, 9.14, 0.41], [-1.11, 13.82, 1.46], [-1.11, 11.11, 1.67], [-1.11, 8.43, 25.18], [-1.11, 11.02, 25.9], [-1.11, 13.75, 26.04], [1.11, 14.56, 0.16], [1.11, 11.78, 0.2], [5.57, 9.14, 0.41], [3.34, 13.82, 1.46], [3.34, 11.11, 1.67], [3.34, 8.43, 25.18], [3.34, 11.02, 25.9], [3.34, 13.75, 26.04], [1.1, 1.13, 2.28], [-1.13, 5.72, 2.74], [3.32, 3.08, 3.08], [3.32, 0.41, 3.65], [1.09, 5.06, 4.14], [1.08, 2.42, 4.56], [-1.15, 7.1, 5.06], [-1.16, 4.42, 5.53], [3.3, 1.75, 5.98], [1.06, 6.44, 6.48], [1.06, 3.76, 6.96], [1.06, 1.08, 7.42], [-1.18, 5.76, 7.91], [3.28, 3.1, 8.37], [3.27, 0.43, 8.81], [1.05, 5.09, 9.35], [1.05, 2.48, 9.78], [-1.21, 7.11, 10.23], [-1.22, 4.41, 10.78], [3.26, 1.82, 11.17], [1.02, 6.37, 11.6], [1.05, 3.82, 12.36], [1.04, 1.09, 12.44], [3.28, 0.35, 13.75], [3.35, 3.05, 13.8], [1.13, 0.98, 15.04], [1.24, 3.6, 15.33], [1.32, 6.33, 16.02], [3.43, 1.66, 16.36], [-1.04, 4.3, 16.74], [-1.03, 6.97, 17.26], [1.19, 2.33, 17.75], [1.2, 4.98, 18.21], [3.41, 0.29, 18.67], [3.41, 2.98, 19.15], [-1.06, 5.65, 19.6], [1.16, 0.95, 20.07], [1.16, 3.65, 20.57], [1.16, 6.34, 21.05], [3.38, 1.64, 21.53], [-1.08, 4.31, 21.98], [-1.08, 6.99, 22.44], [1.14, 2.32, 22.94], [1.14, 4.94, 23.4], [3.36, 0.31, 23.84], [3.35, 2.98, 24.48], [-1.1, 5.62, 24.77], [-1.13, 8.52, 2.28], [-3.36, 13.11, 2.75], [1.09, 10.47, 3.08], [1.09, 7.8, 3.65], [-1.14, 12.44, 4.14], [-1.15, 9.8, 4.56], [-3.38, 14.49, 5.07], [-3.38, 11.81, 5.54], [1.07, 9.14, 5.99], [-1.16, 13.83, 6.47], [-1.17, 11.14, 6.96], [-1.17, 8.46, 7.43], [-3.4, 13.15, 7.92], [1.05, 10.47, 8.38], [1.04, 7.8, 8.83], [-1.18, 12.47, 9.34], [-1.18, 9.85, 9.79], [-3.41, 14.48, 10.24], [-3.41, 11.84, 10.89], [1.04, 9.14, 11.18], [-1.17, 13.75, 11.58], [-1.15, 11.2, 12.31], [-1.18, 8.51, 12.47], [1.11, 7.58, 13.77], [1.11, 10.36, 13.76], [-3.31, 13.03, 14.0], [-1.06, 8.3, 15.06], [-1.06, 11.07, 15.23], [-1.05, 13.66, 15.88], [1.18, 9.08, 16.34], [-3.24, 11.69, 16.7], [-3.25, 14.4, 17.28], [-1.04, 9.72, 17.74], [-1.04, 12.37, 18.16], [1.18, 7.71, 18.71], [1.17, 10.38, 19.14], [-3.28, 13.04, 19.6], [-1.06, 8.35, 20.08], [-1.06, 11.04, 20.56], [-1.07, 13.72, 21.04], [1.15, 9.04, 21.54], [-3.3, 11.7, 21.98], [-3.31, 14.38, 22.44], [-1.09, 9.7, 22.94], [-1.09, 12.33, 23.39], [1.13, 7.7, 23.84], [1.12, 10.37, 24.48], [-3.33, 13.01, 24.77], [3.33, 8.52, 2.28], [1.1, 13.11, 2.75], [5.55, 10.47, 3.08], [5.54, 7.8, 3.65], [3.31, 12.44, 4.14], [3.31, 9.8, 4.56], [1.08, 14.49, 5.06], [1.07, 11.8, 5.54], [5.52, 9.14, 5.99], [3.29, 13.84, 6.46], [3.29, 11.14, 6.95], [3.28, 8.45, 7.43], [1.05, 13.14, 7.9], [5.51, 10.48, 8.37], [5.51, 7.8, 8.83], [3.26, 12.46, 9.29], [3.26, 9.81, 9.78], [1.02, 14.51, 10.21], [1.03, 11.79, 10.86], [5.5, 9.16, 11.18], [3.11, 13.81, 11.5], [3.24, 11.07, 12.24], [3.28, 8.37, 12.47], [5.58, 7.6, 13.74], [5.55, 10.33, 13.74], [1.23, 13.0, 13.88], [3.4, 8.39, 15.05], [3.4, 11.09, 15.21], [3.4, 13.68, 15.86], [5.63, 9.07, 16.35], [1.18, 11.71, 16.65], [1.19, 14.37, 17.24], [3.4, 9.74, 17.74], [3.4, 12.38, 18.16], [5.63, 7.69, 18.68], [5.63, 10.37, 19.16], [1.17, 13.04, 19.58], [3.4, 8.35, 20.08], [3.39, 11.04, 20.56], [3.38, 13.72, 21.04], [5.61, 9.04, 21.53], [1.15, 11.7, 21.98], [1.14, 14.38, 22.43], [3.37, 9.71, 22.95], [3.36, 12.33, 23.39], [5.59, 7.7, 23.84], [5.58, 10.37, 24.48], [1.13, 13.01, 24.77], [-1.78, 5.8, 12.99], [-0.27, 5.39, 14.55]]}, "run_times": ["search for forms and paths on the learned potential PET-MAD, 27 runs (127 to 169 atoms): 1 to 3,895 s each on 8 vCPUs (AMD EPYC, AMD EPYC 9755, Intel Xeon).", "search for forms and paths on the learned potential PET-MAD, 3 runs (129 to 169 atoms): 2 to 7,736 s each on 16 vCPUs (AMD EPYC 9755).", "force constants on the learned potential PET-MAD, from which DFT's optimiser starts, 30 runs (167 to 169 atoms): 51 to 211 s each on 8 vCPUs (AMD EPYC 9755).", "r²SCAN relaxations of forms, paths and saddles in the DFT code, 37 runs (167 to 169 atoms): 33 to 275 s each on one H100.", "r²SCAN single point, with a search for lower electronic states, in the DFT code, 27 runs (127 to 169 atoms): 25 to 63 s each on one H100.", "PBEsol stresses of the perfect crystal, for its lattice, in the DFT code (1 atoms): 5 s on 16 vCPUs (AMD EPYC).", "PBEsol single point, with a search for lower electronic states, in the DFT code, 15 runs (127 to 169 atoms): 24 to 27 s each on one H100.", "RPBE stresses of the perfect crystal, for its lattice, in the DFT code (1 atoms): 4 s on 16 vCPUs (AMD EPYC).", "RPBE single point, with a search for lower electronic states, in the DFT code, 15 runs (127 to 169 atoms): 18 to 43 s each on one H100.", "r²SCAN relaxations of forms, paths and saddles in the DFT code, 12 runs (127 to 129 atoms): 460 to 16,765 s each on 16 vCPUs (AMD EPYC, AMD EPYC 9755, Intel Xeon, Intel Xeon 6975P-C, Intel Xeon Platinum 8488C).", "r²SCAN relaxations of forms, paths and saddles in the DFT code, in which at least one calculation stopped for want of memory: 6,796 s on 16 vCPUs (Intel Xeon 6975P-C).", "r²SCAN relaxations of forms, paths and saddles in the DFT code (129 atoms): 4,226 s on 32 vCPUs (AMD EPYC 9755).", "r²SCAN single point, with a search for lower electronic states, in the DFT code (128 atoms): 445 s on 16 vCPUs (Intel Xeon).", "PBEsol single point, with a search for lower electronic states, in the DFT code (128 atoms): 26 s on one H200.", "RPBE single point, with a search for lower electronic states, in the DFT code (128 atoms): 15 s on one H200."]}